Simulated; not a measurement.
{"formula": "Cs2KUSe4", "space_group": "P2/m", "property": "Bader charges", "method": {"name": "r²SCAN+rVV10, with Bader's analysis of the density", "program": "our DFT code", "known_error": "In our tests on over 100 crystals, our DFT code's and VASP's mean charges of an element differed by 0.01 e in the median, and by about 0.3 e at most, in perchlorates, where our DFT code's match a calculation with all the electrons."}, "notes": ["Sites are numbered by element in the order of the structure's list, and are given only where an element's atoms differ by 0.05 e or more.", "A Bader charge is not an oxidation state: in a salt it's usually smaller, and in an alloy it also counts how the atoms share the space.", "Our own script averages the atoms' charges, and gives any maximum of the density on a bond between two like atoms of a non-metal or metalloid to those atoms.", "The values leave out spin–orbit coupling.", "The remaining notes are on the crystal's structure and ground state.", "A partly filled 5f shell has several states in r²SCAN, and a calculation can end in one that is up to 0.1 eV per atom above the lowest, with another gap and another ranking of the magnetic orders.", "The ground state's moments on uranium are the spins alone, without the orbital moments that spin–orbit coupling brings. The real moments on uranium, and their order, may be quite different, or they may vanish.", "r²SCAN puts the filled 5f levels of uranium too high and the empty ones too low, so the real gap may be much wider than r²SCAN's.", "With spin–orbit coupling a gap in r²SCAN+rVV10 is usually too narrow, so it needn't be nearer the real one than the gap without.", "r²SCAN+rVV10 can choose the wrong magnetic order, or give one to a crystal that really has none."], "values": {"mean_charges_e": {"Cs": 0.78, "K": 0.79, "U": 2.02, "Se": -1.09}, "charges_of_unlike_sites_e": {"Cs1": 0.81, "Cs2": 0.75}, "mean_basin_volumes_Å3": {"Cs": 40.1, "K": 20.9, "U": 20.6, "Se": 40.0}}, "structure": {"cell": {"a": 7.902, "b": 4.367, "c": 8.554, "beta": 106.92}, "sites": [["Cs", "1a", 0, 0, 0], ["Cs", "1e", 0.5, 0.5, 0], ["K", "1f", 0, 0.5, 0.5], ["U", "1g", 0.5, 0, 0.5], ["Se", "2m", 0.2852, 0, 0.6895], ["Se", "2n", 0.3046, 0.5, 0.3164]], "relaxed_in": "r²SCAN+rVV10", "starting_structure": "a calculated one from the Alexandria database"}, "ground_state": {"method": "r²SCAN+rVV10", "program": "our DFT code", "energy_above_hull_meV_per_atom": 20, "magnetic_order": "antiferromagnetic"}, "run_times": {"this_property": ["Our DFT code, r²SCAN+rVV10 single point with Bader charges (16 atoms, 72 k-points, spin-polarised): 67 s on 16 vCPUs (Intel Xeon)."]}}